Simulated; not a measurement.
{"title": "Cl₂ breaking the Ge–Ge back bond of (*Ge)₂(*SiH)GeH, on Si₀.₅Ge₀.₅(100)-(2×1), with one H on each dimer atom", "sort": "cleavage of a back bond", "process": "chemical etching, by neutral molecules or atoms in a vacuum, with no ions, light or solvent", "equation": "(*Ge)₂(*SiH)GeH + Cl₂(g) → (*Ge)(*SiH)GeHCl + *GeCl", "notation": "A star marks an atom that is bound to the rest of the solid, a dot a dangling bond, and (g) one molecule or atom in the gas.", "surface": "Si₀.₅Ge₀.₅(100)-(2×1), with one H on each dimer atom.", "molecules": ["Cl₂, chlorine"], "series": [{"series": "A molecule breaks one of a surface atom's bonds (the proton's relay: none; the surface: Si₀.₅Ge₀.₅(100)-(2×1), with one H on each dimer atom; the site: 1; the bond: to *Ge (a back bond); the atom's end groups: H; the atom's bonds to the solid: 3)", "what_changes": "the etchant", "here": "Cl₂"}, {"series": "A molecule breaks one of a surface atom's bonds (the etchant: Cl₂; the proton's relay: none; the surface: Si₀.₅Ge₀.₅(100)-(2×1), with one H on each dimer atom; the site: 1; the atom's end groups: H; the atom's bonds to the solid: 3; the kind of bond: one to the solid)", "what_changes": "the bond", "here": "to *Ge (a back bond)"}, {"series": "A molecule breaks one of a surface atom's bonds (the etchant: Cl₂; the proton's relay: none; the atom's end groups: H; the atom's bonds to the solid: 3; the kind of bond: one to the solid)", "what_changes": "the surface and its site, and where an atom has unlike bonds the one that breaks", "here": "Si₀.₅Ge₀.₅(100)-(2×1), with one H on each dimer atom; site 1; (*Ge)₂(*SiH)GeH; bond to *Ge (a back bond)"}], "method": {"slab": "The slab was cut from the bulk crystal, with 7 atomic layers and an H-capped back. The lowest 2 layers and their H are held. For this record DFT relaxed all but the 32 held atoms of the slab's 80 (Ge₂₈Si₂₈H₂₄), in a periodic cell of 11.07 by 11.07 Å at 90° (1.22 nm²) that is 27.5 Å high.", "dft": "Plane-wave PAW DFT, with a cutoff of 510 eV (around which the plane waves fade out), a 2×2 mesh of k-points shifted from Γ by 0.5 and 0.5 of a step, Gaussian smearing of 0.01 eV and a dipole correction. Each gas is one molecule in a box, at the same cutoff. Structures were converged on r²SCAN+rVV10's own forces, to 0.03 eV/Å unless a doubt says otherwise, by our optimiser, in which a learned potential only chooses the next point. Each energy is then a single point with a search for lower electronic states, magnetic ones included. The values in HSE06-D3(BJ), rev-vdW-DF2, RPBE and ωB97M-V are such single points on r²SCAN+rVV10's structures, and not those methods' own minima or saddles. RPBE has no dispersion term, so can put a state that dispersion binds, as it does a large adsorbed molecule, far too high.", "search": "Paths were searched with the potential PET-MAD (PET-MAD-S 1.6, learned from r²SCAN without spin), with D3(BJ) added. From 2 choices of reacting atoms it relaxed 112 poses with the bonds half made, tried to climb from 16 of them to saddles, and drove the bonds from 26 other starts, and found 5 paths, repeats included. 2 of the lowest paths were then tried in DFT. A path, or another reaction altogether, may exist. Beside those counts, a second search from 40 new starts, with another learned potential, offered DFT no further path. Paths that begin after some other reaction were refused. That was so for 5 of the first search's tries, so another reaction may come first. Products with no other broken bond were also sought from every side of the bond. A further try sought open lines along which to lead the etchant to the bond, but none looked promising in PET-MAD, so DFT followed none.", "zero_point_terms": "They are harmonic, from the vibrations of 14 atoms at and around the reacting bonds, with all the others held.", "warnings": "The optimiser's points go through the program's interface for dynamics, which can warn of a trajectory's energy whenever the search jumps to an unrelated structure. A real change of electronic state at a given structure shows against its single point, and is then listed as a doubt."}, "known_errors": ["Where 17 saddles from the same search were set against experiments, mostly for small molecules on silicon and metals, r²SCAN+rVV10's energy from the gas was off by 0.38 eV on average (70% of their mean size), and too low in 16. Against seven measured activation energies of eliminations from silanes, halodisilanes and germanes in the gas, r²SCAN+rVV10 with zero-point terms was off by 0.18 eV on average (8%), and missed our mark on the changes between like reactions (0.28 eV off, or about 100% of their mean size). On those molecules ωB97M-V (7%) and CCSD(T) (5%) met our marks. The highest step of one atom's removal didn't predict the measured activation energies of eight whole etches of Si and SiO₂, and missed our mark. Three of those, all by halogens or their atoms, had a stage for which no path to a stable product was found, and the other five were off by 0.8 eV on average (about 80%).", "In a random 44 steps with a whole barrier, a harder search from another seed moved that by a mean 0.04 eV (3%), and lowered no highest saddle by over 0.05 eV, but in two it found only a barrier 0.3 or 0.5 eV (5 or 48%) higher. Of eight with a partial or stray path, it lowered one by 1.05 eV (75% of those barriers' mean). Of 11 with no barrier, it gave a saddle in one. ", "Energies are electronic ones, extrapolated to no smearing, with no zero-point, thermal or entropy terms and no spin–orbit coupling. They hold for this slab and coverage, and the slab's size wasn't varied for this case."], "doubts": ["In this step both of the molecule's halves form new bonds. A step in which one atom is taken and the rest escapes as a radical wasn't searched, and may be easier.", "The alloy is one random arrangement, with each layer half Ge and every dimer Si–Ge, whereas Ge gathers at a real face."], "reacting_bonds": {"mechanism_searched": "The reacting Ge atom gains Cl, and the Ge atom from which it parts gains Cl.", "where_the_product's_search_began": "directly", "bonds_to_form": ["Ge52–Cl81", "Ge45–Cl82"], "bonds_to_break": ["Cl81–Cl82", "Ge52–Ge45"]}, "outcome": "No path for this step was found, so the barrier is unknown. The search ended thus: “It reacted in another way first.” The product is the lowest that a separate search with the potential found, relaxed by DFT.", "values": [{"quantity": "barrier", "definition": "No path was found.", "eV": null}, {"quantity": "adsorption energy", "definition": "The energy of the adsorbed complex less that of the reactants apart. It's negative where the gas binds, before it reacts. Only places near the reacting sites were searched.", "eV": {"r²SCAN+rVV10": -0.3, "HSE06-D3(BJ)": -0.3, "rev-vdW-DF2": -0.33, "RPBE": 0.07}, "agreement": "The slab's 3 methods with dispersion agree on the sign, and span 0.03 eV, or 10% of r²SCAN+rVV10's value. RPBE, without dispersion, has the opposite sign to r²SCAN+rVV10.", "zero_point_term_to_add_eV": {"r²SCAN+rVV10": 0.0}}, {"quantity": "reaction energy", "definition": "The energy of the surface after the step less that of the reactants apart. It's negative where the step releases energy.", "eV": {"r²SCAN+rVV10": -1.85, "HSE06-D3(BJ)": -1.79, "rev-vdW-DF2": -1.79, "RPBE": -1.04, "ωB97M-V": -1.83}, "agreement": "The slab's 4 methods with dispersion agree on the sign, and span 0.06 eV, or 3% of r²SCAN+rVV10's value. RPBE, without dispersion, has the same sign as r²SCAN+rVV10.", "zero_point_term_to_add_eV": {"r²SCAN+rVV10": 0.03}}], "states": {"about": "All of these are r²SCAN+rVV10's, unless a key names another method. An atom's number is its place in the cell, and a bonded neighbour is any atom within about 1.3 times the sum of the covalent radii, which at a saddle can be a mere contact. Energies count from the surface before the step, with any arriving gas far away. Stiff vibrations are the harmonic ones above 1300 cm⁻¹, of the atoms around the reacting bonds alone. Bader's charges are left out where their basins were doubtful, and on a slab with covalent bonds between like atoms, where their signs can mislead. Löwdin's are on another scale, and are too positive by the electrons that their orbitals miss, as their mean shows. A slab's gap and edges are those of the whole thin slab at its k-points, surface states and underside included, so they aren't the material's own. Those points omit Γ, so they can overstate even the slab's gap, and serve only to compare states. Where a molecule has no bound empty level, its LUMO is a state of its box. The dipole is the whole cell's, and is positive where its positive end is on top.", "in_order": [{"state": "the surface before the step", "is": "a minimum", "lengths_Å": {"Ge52–Ge45": 2.45}, "stiff_vibrations_per_cm": [2054, 2159, 2161], "bonded_neighbours_Å": {"Ge45": "Si53 2.39, Si37 2.40, Si40 2.44, Ge52 2.45", "Ge52": "H76 1.54, Ge44 2.44, Ge45 2.45, Si49 2.45"}, "loewdin_charges_e": {"Ge45": -0.07, "Ge52": 0.08, "mean of all atoms": 0.03}, "gap_eV": {"r²SCAN+rVV10": 1.68, "HSE06-D3(BJ)": 2.07}, "band_edges_from_the_vacuum_eV": {"r²SCAN+rVV10": {"highest_filled": -5.06, "lowest_empty": -3.38}, "HSE06-D3(BJ)": {"highest_filled": -5.27, "lowest_empty": -3.2}}, "dipole_e_Å": 0.01}, {"state": "the arriving gas", "is": "a molecule of Cl₂", "lengths_Å": {"Cl81–Cl82": 1.99}, "bonded_neighbours_Å": {"Cl81": "Cl82 1.99", "Cl82": "Cl81 1.99"}, "loewdin_charges_e": {"Cl81": 0.05, "Cl82": 0.05, "mean of all atoms": 0.05}, "homo_lumo_gap_eV": {"r²SCAN+rVV10": 3.47, "HSE06-D3(BJ)": 4.75}}, {"state": "the adsorbed complex", "is": "a minimum off the path, the lowest that was found with the gas whole, which may lie at another site", "energy_eV": -0.3, "lengths_Å": {"Cl81–Cl82": 2.06, "Cl82–H76": 2.04, "Cl82–Ge52": 3.23}, "stiff_vibrations_per_cm": [1832, 2164, 2166], "bonded_neighbours_Å": {"Ge52": "H76 1.57, Ge44 2.43, Ge45 2.44, Si49 2.45", "H76": "Ge52 1.57", "Cl81": "Cl82 2.06", "Cl82": "Cl81 2.06"}, "loewdin_charges_e": {"Ge52": 0.11, "H76": -0.02, "Cl81": -0.05, "Cl82": 0.02, "mean of all atoms": 0.03}, "gap_eV": {"r²SCAN+rVV10": 1.15, "HSE06-D3(BJ)": 1.74}, "dipole_e_Å": -0.19}, {"state": "the surface after the step", "is": "a minimum", "energy_eV": -1.85, "lengths_Å": {"Ge52–Cl81": 2.2, "Ge45–Cl82": 2.27, "Cl81–Cl82": 3.19, "Ge52–Ge45": 3.99}, "stiff_vibrations_per_cm": [2027, 2160, 2196], "bonded_neighbours_Å": {"Ge45": "Cl82 2.27, Si53 2.39, Si40 2.40, Si37 2.47", "Ge52": "H76 1.55, Cl81 2.20, Si49 2.39, Ge44 2.58", "Cl81": "Ge52 2.20", "Cl82": "Ge45 2.27"}, "loewdin_charges_e": {"Ge45": 0.2, "Ge52": 0.36, "Cl81": -0.27, "Cl82": -0.26, "mean of all atoms": 0.03}, "gap_eV": {"r²SCAN+rVV10": 1.72, "HSE06-D3(BJ)": 2.14}, "band_edges_from_the_vacuum_eV": {"r²SCAN+rVV10": {"highest_filled": -5.54, "lowest_empty": -3.82}, "HSE06-D3(BJ)": {"highest_filled": -5.76, "lowest_empty": -3.62}}, "dipole_e_Å": -0.29}]}, "structures": {"about": "Positions in Å of the reacting groups and the atoms that hold them, with the vacuum along +z. The minima and saddles are r²SCAN+rVV10's. The slab is periodic in its plane, so two bonded atoms may be printed a cell apart.", "the surface before the step": "Si37 8.28 5.54 12.36; Si40 11.10 2.76 12.58; Ge44 6.83 1.44 13.93; Ge45 9.63 4.24 13.85; Si49 6.06 5.08 15.11; Ge52 7.78 3.32 15.16; Si53 10.52 6.05 15.13; H76 8.18 2.98 16.60", "the surface after the step": "Si37 8.23 5.42 12.48; Si40 11.24 2.77 12.42; Ge44 6.76 1.57 14.12; Ge45 9.94 4.23 13.80; Si49 5.62 5.35 15.17; Ge52 6.70 3.37 15.97; Si53 10.58 6.08 15.17; H76 5.72 2.71 16.95; Cl81 8.18 4.15 17.40; Cl82 9.74 2.45 15.20"}, "run_times": ["search for the step's paths with the learned potential PET-MAD and D3(BJ), 2 runs (82 atoms): 880 to 4,723 s each on 16 vCPUs (AMD EPYC).", "starts for a second search with the learned potential PET-MAD and D3(BJ), 2 runs (82 atoms): 135 to 500 s each on 8 vCPUs (AMD EPYC).", "searches for saddles and their ends with a learned potential, and not DFT, 2 runs (82 atoms): 59 to 90 s each on one shared H100.", "r²SCAN+rVV10 relaxation, with the learned potential PET-MAD choosing the steps, 13 runs (80 to 82 atoms): 47 to 790 s each on 16 vCPUs (AMD EPYC, Intel Xeon).", "r²SCAN+rVV10 single point, with a search for lower electronic states, 24 runs (80 to 82 atoms): 67 to 642 s each on 16 vCPUs (AMD EPYC, AMD EPYC 9755, Intel Xeon, Intel Xeon 6975P-C).", "r²SCAN+rVV10 relaxation of a molecule in the DFT code, with the learned potential PET-MAD choosing the steps (2 atoms): 10 s on 8 vCPUs (AMD EPYC).", "r²SCAN+rVV10 single point of a molecule in the DFT code, with a search for lower electronic states (2 atoms): 13 s on 8 vCPUs (AMD EPYC).", "r²SCAN+rVV10 search for saddles and their ends in the DFT code, with the learned potential PET-MAD choosing the steps, 3 runs (82 atoms): 4,243 to 10,568 s each on 16 vCPUs (AMD EPYC).", "search for the lowest product with the learned potential PET-MAD and D3(BJ) (82 atoms): 129 s on 16 vCPUs (AMD EPYC).", "rev-vdW-DF2 single point of a molecule in the DFT code, with a search for lower electronic states (2 atoms): 9 s on 8 vCPUs (AMD EPYC).", "RPBE single point of a molecule in the DFT code, with a search for lower electronic states (2 atoms): 5 s on 8 vCPUs (AMD EPYC).", "HSE06-D3(BJ) single point of a molecule in the DFT code, with a search for lower electronic states (2 atoms): 9 s on 8 vCPUs (AMD EPYC).", "ωB97M-V single point of a molecule in the DFT code, with a search for lower electronic states (2 atoms): 19 s on 8 vCPUs (AMD EPYC).", "rev-vdW-DF2 single point, with a search for lower electronic states, 3 runs (80 to 82 atoms): 85 to 154 s each on 16 vCPUs (AMD EPYC, Intel Xeon).", "RPBE single point, with a search for lower electronic states, 3 runs (80 to 82 atoms): 61 to 113 s each on 16 vCPUs (AMD EPYC, Intel Xeon).", "HSE06-D3(BJ) single point, with a search for lower electronic states (80 atoms): 20 s on one H100.", "ωB97M-V single point, with a search for lower electronic states, 2 runs (80 to 82 atoms): 41 to 44 s each on one H200.", "HSE06-D3(BJ) single point, with a search for lower electronic states, 2 runs (82 atoms): 16 s each on one H200.", "r²SCAN+rVV10 force constants by finite differences in the DFT code, 16 runs (80 to 82 atoms): 1,043 to 5,869 s each on 16 vCPUs (AMD EPYC 9755, Intel Xeon, Intel Xeon Platinum 8175M).", "r²SCAN+rVV10 force constants by finite differences in the DFT code (2 atoms): 23 s on 8 vCPUs (AMD EPYC).", "rev-vdW-DF2 single points on 4 structures in the DFT code, with a search for lower electronic states (82 atoms): 607 s on 16 vCPUs (Intel Xeon 6975P-C).", "RPBE single points on 4 structures in the DFT code, with a search for lower electronic states (82 atoms): 322 s on 16 vCPUs (AMD EPYC).", "HSE06-D3(BJ) single points on 4 structures in the DFT code, with a search for lower electronic states (82 atoms): 2,869 s on 16 vCPUs (Intel Xeon).", "rev-vdW-DF2 single points on 3 structures in the DFT code, with a search for lower electronic states, 2 runs (82 atoms): 256 to 434 s each on 16 vCPUs (AMD EPYC 9755, Intel Xeon).", "RPBE single points on 3 structures in the DFT code, with a search for lower electronic states, 2 runs (82 atoms): 164 to 426 s each on 16 vCPUs (AMD EPYC, AMD EPYC 9755).", "HSE06-D3(BJ) single points on 3 structures in the DFT code, with a search for lower electronic states, 2 runs (82 atoms): 50 to 80 s each on one H100.", "search for open lines to the bond with the learned potential PET-MAD and D3(BJ) (82 atoms): 559 s on 16 vCPUs (AMD EPYC).", "search for an intact product with the learned potential PET-MAD and D3(BJ) (82 atoms): 424 s on 16 vCPUs (AMD EPYC).", "r²SCAN+rVV10 search for a direct attack in the DFT code, with the learned potential PET-MAD choosing the steps (82 atoms): 345 s on 16 vCPUs (AMD EPYC)."]}